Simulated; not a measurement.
{"formula": "Cs4AcO4", "space_group": "C2/m", "property": "band gap", "method": {"name": "HSE06, without phonons or spin–orbit coupling", "program": "dft", "known_error": "We have no test on such magnets, and in our tests on 44 magnetic insulators of 3d metals HSE06 missed the measured gap by 0.7 eV on average."}, "notes": ["Whether the gap is direct is judged in the zone of the magnetic cell, which is twice as large as the crystal's primitive cell and folds its bands.", "HSE06 with spin–orbit coupling isn't set up here for magnets.", "Spin–orbit coupling, which is left out, may change this gap.", "The remaining notes are on the crystal's structure and ground state.", "The ground state's two gaps alone don't show whether spin–orbit coupling has inverted the bands.", "r²SCAN+rVV10 can choose the wrong magnetic order, or give one to a crystal that really has none."], "structure": {"cell": {"a": 13.896, "b": 3.989, "c": 10.046, "beta": 123.7}, "sites": [["Cs", "4i", 0.1988, 0, 0.8061], ["Cs", "4i", 0.3962, 0, 0.5996], ["Ac", "2a", 0, 0, 0], ["O", "4i", 0.1712, 0, 0.2657], ["O", "4i", 0.4229, 0, 0.0781]], "relaxed_in": "r²SCAN+rVV10", "starting_structure": "a calculated one from the Alexandria database"}, "values": {"band_gap_eV": 0.97, "gap_type": "indirect, but nearly direct", "least_direct_gap_eV": 1.0, "band_gap_with_spin_orbit_eV": null, "sizes_of_the_largest_moments_within_atomic_spheres_μB": {"O": 0.44}}, "ground_state": {"method": "r²SCAN+rVV10", "program": "dft", "energy_above_hull_meV_per_atom": 67, "band_gap_eV": 0.18, "band_gap_with_spin_orbit_eV": 0.24, "magnetic_order": "antiferromagnetic"}, "run_times": {"this_property": ["HSE06 single point with band energies, 4 runs (18 atoms, 12 k-points, spin-polarised): from 61 s (bands at 8 k-points) to 95 s (bands at 15 k-points) on 32 vCPUs (Intel Xeon), summing to 5.6 min."]}}